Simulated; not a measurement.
{"formula": "YPt2Si2", "space_group": "Fmmm", "property": "Bader charges", "method": {"name": "r²SCAN, with Bader's analysis of the density", "program": "our DFT code", "known_error": "In our tests on over 100 crystals, our DFT code's and VASP's mean charges of an element differed by 0.01 e in the median, and by about 0.3 e at most, in perchlorates, where our DFT code's match a calculation with all the electrons."}, "notes": ["A Bader charge is not an oxidation state: in a salt it's usually smaller, and in an alloy it also counts how the atoms share the space.", "Our own script averages the atoms' charges, and gives any maximum of the density on a bond between two like atoms of a non-metal or metalloid to those atoms.", "Electrons between the atoms, as in an electride, count as an atom's unless the density has a maximum there.", "The values leave out spin–orbit coupling."], "caution": "The crystal's structure or ground state is in some doubt; see the notes after the results.", "structure": {"cell": {"a": 5.589, "b": 6.264, "c": 9.796}, "sites": [["Y", "4a", 0, 0, 0], ["Pt", "8f", 0.25, 0.25, 0.25], ["Si", "8i", 0, 0, 0.3806]], "relaxed_in": "r²SCAN", "starting_structure": "a calculated one from the Alexandria database"}, "values": {"mean_charges_e": {"Y": 1.79, "Pt": -1.36, "Si": 0.47}, "mean_basin_volumes_Å3": {"Y": 14.8, "Pt": 21.9, "Si": 13.6}}, "ground_state": {"method": "r²SCAN", "program": "our DFT code", "energy_above_hull_meV_per_atom": 64, "magnetic_order": "none"}, "notes_on_the_results": {"notes": ["The remaining notes are on the crystal's structure and ground state.", "The crystal lies 64 meV per atom above another structure of this formula, one from the Materials Project in space group P4/nmm."]}, "run_times": {"this_property": ["Our DFT code, r²SCAN single point with Bader charges (5 atoms, 1,125 k-points): 26 s on 4 vCPUs (Intel Xeon)."]}}